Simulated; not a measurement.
{"material": "amorphous SiO₂/largely crystalline HfO₂ with an oxide layer of 50% C and 50% Gd", "family": "dipole layers between amorphous silica and largely crystalline hafnia", "design": {"dopant": "Gd", "codopant": "C", "share": 50}, "added_cations_1e14_per_cm2": {"C": 3.63, "Gd": 3.63}, "method": "Learned potentials made this structure. NEP89 quenched the two films, and PET-MAD relaxed them, and then, with every mass set to 25 u, melted the middle of the stack at 5000 K, held it at 3200 K for 4.5 ps, cooled it to 1400 K in 9 ps and then to 100 K, and relaxed it. r²SCAN in VASP at 420 eV (PAW, Γ point, dipole correction) then relaxed it for up to 12 steps, towards 0.12 eV/Å. Atoms tagged 0 stayed where the potentials put them, and those tagged 2 moved as one body. A threshold shift is the vacuum step of a blank, which is the same stack with a layer of HfO₂, less this stack's. The learned potential is poor for open 4f shells, so it melted Y in place of Gd, and only the DFT relaxation tells the two apart. There Gd is trivalent, with its 4f electrons held in the core, so their levels are left out of the gap. In trials with C alone, no chain of bonds joined the silica to the hafnia in 12 of 16 cells. The shift of such a cell is that of two separate faces with the oxide between them, and not of a bonded gate stack. About half of the carbon was free CO₂. Our DFT code has no PAW file of Eu, Gd or Yb with 4f in the core, so VASP calculated these cells. The undoped ones are our DFT code's.", "check_against_measurements": "This method missed its check: for six elements, differences between mean shifts were 0.32 V off, where 0.25 was allowed and predicting no change gives 0.44. That supports a large change's direction, and not its size. The other quantities are unchecked. No measured shift was compared for C. Measured with Gd alone, in other stacks: about −0.35 V from a cap of unknown dose, though +0.11 V without the gate's silicon overlayer (Caraveo-Frescas et al., Applied Physics Letters, 2012).", "limits": "There is no silicon channel, gate metal or fixed charge, and the layer was put at the interface by hand. The potentials have no explicit long-range electrostatics. PET-MAD's energies favour large dipoles more than r²SCAN's do, so it probably exaggerates differences between layers. The slab's free faces can set its gap. The melt's height is fixed by an assumed volume for each oxide, which the added thickness mostly repeats.", "note": "This is one small glass. Its step scatters from glass to glass by 0.6 to 1.2 V, depending on the layer, so only the mean of many is a prediction. A state's shares are of its weight inside VASP's PAW spheres, and another division would give other shares.", "zero_of_the_shifts": "The blank only adds HfO₂ to HfO₂, which should shift nothing, yet its vacuum step lies 0.26 ± 0.05 V from that of the stack with no layer, for an unknown cause. So the zero of these shifts is unsure by about that much, and those from the blank were mostly more negative than the measured ones.", "threshold_shift_of_all_cells_V": {"mean": -0.53, "standard_error": 0.09, "cells": 125, "mean_from_the_stack_with_no_layer": -0.276}, "r2SCAN": {"vacuum_step_hafnia_less_silica_eV": -1.157, "slab_gap_eV": 4.003, "highest_filled_state_shares": {"O": 0.9, "Si": 0.01, "Hf": 0.01, "C": 0.0, "Gd": 0.09}, "lowest_empty_state_shares": {"O": 0.14, "Si": 0.0, "Hf": 0.82, "C": 0.03, "Gd": 0.01}, "threshold_shift_V": -0.47, "largest_force_left_eV_per_angstrom": 0.294, "dopants": {"C": {"effective_coordination_number": 2.73, "oxygen_bond_angstrom": 1.257, "share_of_its_oxygens_on_Si": 0.0, "share_of_its_oxygens_on_Hf": 0.64}, "Gd": {"effective_coordination_number": 5.85, "oxygen_bond_angstrom": 2.318, "share_of_its_oxygens_on_Si": 0.26, "share_of_its_oxygens_on_Hf": 0.68}}, "Si_O_Si_bridges": 45, "oxygens_on_one_Si": 6, "O_O_bonds": 0}, "structure_from_the_learned_potentials": {"cell_angstrom": [10.5, 10.5, 30.0], "elements": "O O O Si O Si Si Si O O O O O O Si O Si Si O O O O O O Si O Si O O Si Si Si O Si O O O Si Si O O O O O O O O Si O O O Si O Si O O O O O O Si O Si O Si O Si O Si O Si O O O O O O O Hf O O O O O O Hf Hf Hf O Hf O Hf O O Hf O O O O O O O O O O Hf O O Hf O O O O Hf O Hf Hf O O O O Hf O Hf O O Hf O O O Hf Hf O O Hf Hf Hf Hf O Hf Hf O O Hf O C O O O O O Gd Gd C O O O C C O O Gd Gd O O O", "tags": "1010001111111110011110001100010101011111001110111010111000000010011100001121121121221222111112221212112112221122111122222121122111112122222122211111111111111111111111", "positions_angstrom": [[6.772, 7.653, 11.272], [4.009, 0.845, 5.833], [3.225, 1.161, 13.589], [4.506, 9.771, 5.948], [3.148, 3.468, 6.301], [2.521, 4.906, 6.897], [3.458, 5.125, 9.887], [9.12, 2.951, 9.358], [5.769, 0.766, 12.477], [10.093, 5.703, 11.229], [10.336, 1.155, 12.927], [9.076, 8.164, 12.434], [2.005, 5.386, 10.559], [9.834, 6.06, 13.856], [6.2, 2.112, 13.35], [4.399, 2.02, 8.193], [7.486, 9.611, 6.14], [4.543, 2.182, 9.784], [1.939, 10.189, 12.043], [3.709, 1.131, 10.689], [7.722, 10.207, 11.346], [7.993, 0.663, 5.998], [10.472, 0.589, 6.383], [8.596, 8.468, 5.725], [6.277, 0.37, 10.972], [6.563, 5.246, 10.275], [9.773, 7.464, 6.281], [3.448, 8.718, 5.237], [9.188, 4.302, 8.411], [2.773, 1.05, 12.01], [3.411, 1.947, 6.896], [9.503, 5.066, 12.606], [0.634, 7.739, 5.392], [0.285, 2.368, 11.894], [2.069, 1.305, 7.554], [0.03, 8.605, 14.48], [1.164, 7.256, 12.499], [8.087, 8.63, 11.263], [0.991, 6.544, 11.027], [8.038, 3.213, 10.507], [2.666, 6.396, 6.189], [0.243, 10.16, 8.778], [8.913, 8.508, 9.895], [4.095, 3.677, 10.218], [10.171, 3.594, 12.863], [9.349, 5.873, 6.208], [5.674, 9.754, 9.93], [10.268, 7.55, 13.321], [0.945, 7.777, 9.999], [8.902, 1.745, 8.277], [6.082, 1.728, 10.076], [9.834, 4.478, 6.922], [4.314, 6.293, 10.64], [7.066, 4.165, 11.362], [10.357, 2.5, 10.334], [1.863, 9.152, 7.077], [10.144, 7.732, 7.858], [6.03, 9.548, 5.367], [9.42, 3.087, 6.117], [0.948, 4.583, 7.071], [9.185, 1.55, 6.676], [3.348, 5.159, 8.254], [5.857, 6.699, 10.314], [7.209, 9.273, 7.702], [2.166, 7.961, 5.963], [6.016, 3.343, 12.254], [10.337, 8.619, 9.169], [7.923, 4.957, 12.496], [1.078, 0.036, 7.439], [4.611, 9.432, 7.546], [5.838, 8.989, 8.5], [5.655, 7.423, 8.889], [1.199, 6.335, 19.035], [4.497, 6.174, 16.335], [1.551, 4.353, 24.711], [8.747, 5.89, 20.156], [9.521, 0.469, 15.969], [3.99, 0.844, 24.76], [1.169, 2.536, 20.487], [1.308, 9.534, 16.482], [1.586, 2.607, 22.754], [0.397, 4.27, 21.154], [1.55, 0.853, 24.707], [6.803, 7.848, 24.711], [0.158, 0.892, 21.015], [5.428, 4.348, 23.237], [0.179, 4.35, 23.235], [8.096, 6.096, 24.335], [0.717, 2.993, 18.557], [6.788, 2.368, 20.59], [1.159, 1.831, 15.326], [1.58, 8.398, 18.161], [4.531, 4.042, 16.955], [3.993, 4.346, 24.761], [5.427, 0.846, 23.238], [9.24, 0.849, 24.763], [8.012, 8.46, 20.24], [1.588, 9.598, 22.753], [10.126, 9.605, 18.458], [9.243, 4.348, 24.761], [7.664, 8.351, 17.234], [6.061, 5.99, 18.685], [9.559, 2.601, 22.945], [3.382, 7.716, 18.004], [7.803, 3.446, 19.288], [8.094, 9.596, 24.336], [9.564, 9.601, 22.947], [4.311, 2.596, 22.948], [6.416, 9.56, 20.597], [3.259, 8.626, 14.532], [6.838, 6.099, 22.752], [9.562, 6.099, 22.942], [0.135, 8.1, 21.076], [6.872, 6.119, 20.635], [5.631, 7.722, 21.08], [9.529, 1.93, 14.62], [8.093, 2.598, 24.338], [4.312, 9.595, 22.945], [6.839, 9.593, 22.754], [6.802, 4.35, 24.708], [1.552, 7.847, 24.705], [3.957, 0.837, 19.002], [1.589, 6.095, 22.749], [9.679, 8.924, 16.362], [3.275, 1.367, 17.219], [4.313, 6.096, 22.945], [0.177, 0.852, 23.238], [5.39, 0.825, 21.038], [5.328, 9.528, 18.853], [5.993, 4.338, 21.06], [9.559, 9.739, 20.36], [6.406, 3.989, 18.054], [9.244, 7.846, 24.758], [7.924, 0.586, 20.434], [0.18, 7.847, 23.233], [5.431, 7.846, 23.238], [2.844, 6.095, 24.333], [2.842, 2.598, 24.336], [3.992, 7.845, 24.761], [0.085, 6.156, 20.618], [2.844, 9.595, 24.335], [6.836, 2.597, 22.755], [6.8, 0.847, 24.708], [5.262, 7.708, 17.819], [2.28, 10.132, 18.981], [3.905, 5.085, 16.5], [7.478, 3.532, 16.345], [0.171, 7.275, 16.95], [8.739, 5.122, 17.241], [5.335, 2.442, 14.632], [7.902, 8.731, 15.09], [1.004, 1.035, 17.402], [3.39, 2.495, 15.362], [7.125, 8.515, 16.055], [3.002, 2.1, 20.14], [2.656, 4.861, 16.156], [9.64, 3.725, 15.795], [3.949, 7.908, 13.922], [8.599, 4.148, 16.458], [4.622, 7.197, 13.328], [1.877, 2.44, 11.861], [1.509, 10.293, 14.154], [0.597, 5.114, 17.31], [7.764, 1.995, 13.81], [5.845, 8.43, 15.966], [5.56, 2.347, 18.868]]}, "structure_after_r2SCAN": {"cell_angstrom": [10.5, 10.5, 30.0], "elements": "O O O Si O Si Si Si O O O O O O Si O Si Si O O O O O O Si O Si O O Si Si Si O Si O O O Si Si O O O O O O O O Si O O O Si O Si O O O O O O Si O Si O Si O Si O Si O Si O O O O O O O Hf O O O O O O Hf Hf Hf O Hf O Hf O O Hf O O O O O O O O O O Hf O O Hf O O O O Hf O Hf Hf O O O O Hf O Hf O O Hf O O O Hf Hf O O Hf Hf Hf Hf O Hf Hf O O Hf O C O O O O O Gd Gd C O O O C C O O Gd Gd O O O", "tags": "1010001111111110011110001100010101011111001110111010111000000010011100001121121121221222111112221212112112221122111122222121122111112122222122211111111111111111111111", "positions_angstrom": [[6.77, 7.666, 11.264], [4.009, 0.845, 5.833], [3.216, 1.191, 13.558], [4.506, 9.771, 5.948], [3.148, 3.468, 6.301], [2.521, 4.906, 6.897], [3.466, 5.132, 9.887], [9.123, 2.954, 9.348], [5.762, 0.801, 12.453], [10.108, 5.742, 11.222], [10.3, 1.19, 12.841], [9.06, 8.149, 12.427], [2.029, 5.426, 10.582], [9.858, 6.079, 13.86], [6.166, 2.162, 13.313], [4.399, 2.02, 8.193], [7.486, 9.611, 6.14], [4.566, 2.196, 9.774], [1.937, 10.214, 11.998], [3.737, 1.145, 10.677], [7.723, 10.217, 11.356], [7.993, 0.663, 5.998], [10.472, 0.589, 6.383], [8.596, 8.468, 5.725], [6.288, 0.386, 10.96], [6.611, 5.258, 10.247], [9.773, 7.464, 6.281], [3.448, 8.718, 5.237], [9.188, 4.302, 8.411], [2.784, 1.066, 11.98], [3.411, 1.947, 6.896], [9.522, 5.101, 12.594], [0.634, 7.739, 5.392], [0.305, 2.395, 11.84], [2.069, 1.305, 7.554], [-0.05, 8.661, 14.484], [1.159, 7.305, 12.512], [8.085, 8.64, 11.262], [1.008, 6.583, 11.038], [8.068, 3.207, 10.525], [2.666, 6.396, 6.189], [0.243, 10.16, 8.778], [8.914, 8.515, 9.896], [4.105, 3.686, 10.206], [10.209, 3.632, 12.821], [9.349, 5.873, 6.208], [5.686, 9.765, 9.924], [10.256, 7.587, 13.333], [0.958, 7.8, 9.995], [8.902, 1.745, 8.277], [6.109, 1.74, 10.05], [9.834, 4.478, 6.922], [4.347, 6.279, 10.643], [7.088, 4.18, 11.348], [10.398, 2.54, 10.281], [1.863, 9.152, 7.077], [10.144, 7.732, 7.858], [6.03, 9.548, 5.367], [9.42, 3.087, 6.117], [0.948, 4.583, 7.071], [9.185, 1.55, 6.676], [3.348, 5.159, 8.254], [5.88, 6.697, 10.306], [7.209, 9.273, 7.702], [2.166, 7.961, 5.963], [5.99, 3.39, 12.208], [10.334, 8.624, 9.168], [7.944, 4.968, 12.489], [1.078, 0.036, 7.439], [4.611, 9.432, 7.546], [5.838, 8.989, 8.5], [5.655, 7.423, 8.889], [0.986, 6.566, 18.977], [4.263, 6.532, 16.186], [1.219, 4.666, 24.535], [8.44, 6.212, 20.02], [9.42, 0.629, 15.887], [3.658, 1.157, 24.585], [0.88, 2.851, 20.362], [1.174, 9.697, 16.46], [1.254, 2.92, 22.578], [0.063, 4.563, 21.004], [1.218, 1.166, 24.531], [6.471, 8.161, 24.536], [-0.135, 1.201, 20.851], [5.096, 4.66, 23.062], [-0.153, 4.663, 23.059], [7.764, 6.409, 24.159], [0.489, 3.302, 18.428], [6.519, 2.674, 20.435], [1.06, 1.968, 15.194], [1.388, 8.635, 18.16], [4.423, 4.377, 16.72], [3.661, 4.659, 24.586], [5.095, 1.158, 23.063], [8.908, 1.162, 24.587], [7.73, 8.761, 20.106], [1.256, 9.911, 22.577], [9.926, 9.863, 18.374], [8.911, 4.661, 24.585], [7.466, 8.612, 17.141], [5.848, 6.286, 18.508], [9.227, 2.914, 22.769], [3.19, 7.961, 17.989], [7.584, 3.732, 19.177], [7.762, 9.909, 24.161], [9.232, 9.914, 22.772], [3.979, 2.909, 22.772], [6.144, 9.861, 20.435], [3.193, 8.638, 14.412], [6.506, 6.412, 22.576], [9.23, 6.412, 22.766], [-0.166, 8.396, 20.92], [6.566, 6.439, 20.477], [5.33, 8.041, 20.916], [9.499, 2.032, 14.51], [7.761, 2.911, 24.162], [3.98, 9.908, 22.769], [6.507, 9.906, 22.578], [6.47, 4.663, 24.532], [1.22, 8.16, 24.529], [3.736, 1.136, 18.942], [1.257, 6.408, 22.573], [9.506, 9.115, 16.306], [3.1, 1.653, 17.144], [3.981, 6.409, 22.769], [-0.155, 1.165, 23.062], [5.093, 1.127, 20.86], [5.114, 9.835, 18.677], [5.704, 4.654, 20.898], [9.27, 10.036, 20.232], [6.23, 4.276, 17.909], [8.912, 8.159, 24.582], [7.636, 0.888, 20.283], [-0.152, 8.16, 23.057], [5.099, 8.158, 23.062], [2.512, 6.408, 24.158], [2.51, 2.91, 24.16], [3.66, 8.158, 24.586], [-0.219, 6.448, 20.482], [2.512, 9.908, 24.16], [6.504, 2.909, 22.579], [6.468, 1.16, 24.532], [5.046, 8.003, 17.67], [2.114, 10.387, 18.918], [3.723, 5.403, 16.317], [7.302, 3.617, 16.265], [-0.047, 7.507, 16.953], [8.524, 5.308, 17.021], [5.29, 2.492, 14.585], [7.778, 8.92, 14.974], [0.83, 1.266, 17.34], [3.292, 2.701, 15.238], [6.967, 8.761, 15.933], [2.706, 2.407, 19.996], [2.481, 5.132, 15.997], [9.473, 3.814, 15.69], [3.937, 7.9, 13.883], [8.415, 4.26, 16.312], [4.658, 7.16, 13.362], [1.897, 2.465, 11.831], [1.46, 10.349, 14.131], [0.414, 5.342, 17.191], [7.737, 2.084, 13.724], [5.682, 8.721, 15.817], [5.318, 2.692, 18.74]]}, "run_times": ["melt and quench of 2 cells with the learned potential PET-MAD, 64 runs (166 atoms): 3,452 to 7,091 s each on 4 vCPUs (AMD EPYC).", "r²SCAN relaxation in VASP, 126 runs (166 atoms): 1,033 to 8,499 s each on 16 vCPUs (AMD EPYC, Intel Xeon).", "HSE06 single point in VASP, 4 runs (166 atoms): 1,476 to 3,916 s each on 16 vCPUs (AMD EPYC)."]}